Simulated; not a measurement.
{"formula": "BaTiO3", "space_group": "R3m", "property": "a dopant's or impurity's charge states, levels and formation energy", "of": {"defect": "interstitial Ni"}, "series": ["Guests between the atoms in BaTiO3 (R3m)", "Ni between the atoms in different crystals"], "results": {"r²SCAN": {"method": {"name": "r²SCAN supercell at one k-point, searched from several starting structures in PBEsol, corrected for its size, and set against HSE06's band edges, with the energies of the states that are stable or nearly so from a larger supercell of 130 atoms", "program": "VASP 6.6.1 for the supercells and the alignment of the band edges, and our DFT code for the host's permittivities, gap in HSE06 and competing phases, with our own scripts for the search, the relaxations and the size correction", "known_error": "As it's run here, against 10 measured levels of interstitials (all in Si or Ge), this method was 0.08 eV off on average, or 7% of the gap (18% at worst), where guessing mid-gap is 27% off. Any that it didn't find in the gap (2) count as at its edge. That passed our mark. The tests of the method as it's run here weren't blind: the calculation, and our rules for which values count, were refined after results on those cases had been seen, though nothing was fitted to them. Formation energies were checked only for 8 interstitial 3d metals in Si, and were 0.43 eV (16%) from measured ones on average, and mostly too low.", "formation_energies": "They are VASP's, all lowered by 0.40 eV, which is our DFT code's difference from it on single points at a charge of +2, each with its own elements. That is because VASP's PAW files here are lighter. At a charge of 0 the shifted energy still lies about 0.12 eV below our DFT code's. The codes' difference can change with the guest's valence and bonds, so at another charge most of that shift may not apply."}, "values": {"host_band_gap_in_HSE06_eV": 3.96, "stable_charges": [4, 3, 2, 1, 0], "further_charges_may_be_stable": true, "transition_levels": [{"charges": "+4/+3", "above_valence_band_eV": 0.53, "below_conduction_band_eV": 3.43}, {"charges": "+3/+2", "above_valence_band_eV": 1.01, "below_conduction_band_eV": 2.95}, {"charges": "+2/+1", "above_valence_band_eV": 2.84, "below_conduction_band_eV": 1.12}, {"charges": "+1/0", "above_valence_band_eV": 3.76, "below_conduction_band_eV": 0.2}], "formation_energy_with_fermi_level_at_valence_band_top_eV": {"+4": -3.78, "+3": -3.25, "+2": -2.25, "+1": 0.6, "0": 4.35}, "formation_energy_with_fermi_level_in_mid_gap_eV": 1.71, "growth_for_these_energies": {"favours_the_defect": "most", "chemical_potentials_from_elements_at_0_K_eV": {"Ni": 0.0}, "in_equilibrium_with": ["elemental Ni"]}, "unpaired_electrons": {"+4": 2, "+3": 1, "+2": 0, "+1": 1, "0": 0}, "capture_of_a_carrier": {"charge_before": 1, "captures": "hole", "zero_phonon_line_eV": 2.84, "relaxation_energy_eV": 1.29, "mean_phonon_energy_meV": 60, "huang_rhys_factor": 21.6, "classical_barrier_to_nonradiative_capture_eV": 0.47, "emission_peak_if_radiative_eV": 1.55, "emission_width_at_300_K_eV": 0.72}}, "bader_charges": {"method": "Bader's partition of r²SCAN's density in our DFT code, on VASP's structures and spins, in units of e. They are usually much smaller than formal charges.", "by_the_cell's_charge": {"+4": {"guest": 1.25, "nearest_neighbours": [{"element": "O", "count": 4, "mean_charge": -1.09, "in_the_perfect_crystal": -1.29}]}, "+3": {"guest": 1.19, "nearest_neighbours": [{"element": "O", "count": 4, "mean_charge": -1.17, "in_the_perfect_crystal": -1.29}]}, "+2": {"guest": 0.96, "nearest_neighbours": [{"element": "O", "count": 4, "mean_charge": -1.23, "in_the_perfect_crystal": -1.29}]}, "+1": {"guest": 0.73, "nearest_neighbours": [{"element": "O", "count": 4, "mean_charge": -1.28, "in_the_perfect_crystal": -1.29}]}, "0": {"guest": 0.45, "nearest_neighbours": [{"element": "O", "count": 3, "mean_charge": -1.26, "in_the_perfect_crystal": -1.29}]}}}, "second_code": {"method": "Our DFT code repeated the stable states in r²SCAN as single points on VASP's structures and spins, with its own PAW files and its own energies of the elements. It then searched each for a lower electronic state, with the spin free and the atoms held. The structures, the band edges, any change in a larger supercell and any hydrogen-like estimate are taken from the first calculation, so those aren't checked.", "levels_above_valence_band": {"(+4/+3)": {"VASP_eV": 0.53, "dft_eV": 0.58, "difference_as_percent_of_the_gap": 1.3}, "(+3/+2)": {"VASP_eV": 1.01, "dft_eV": 1.08, "difference_as_percent_of_the_gap": 1.8}, "(+2/+1)": {"VASP_eV": 2.84, "dft_eV": 2.86, "difference_as_percent_of_the_gap": 0.4}, "(+1/0)": {"VASP_eV": 3.76, "dft_eV": 3.86, "difference_as_percent_of_the_gap": 2.7}}, "formation_energy_from_the_elements_in_mid_gap": {"dft_eV": 1.71, "difference_as_percent": -18.7}, "search_by_charge": {"+4": "It found no state more than 0.05 eV lower.", "+3": "It found no state more than 0.05 eV lower.", "+2": "It found no state more than 0.05 eV lower.", "+1": "It found no state more than 0.05 eV lower.", "0": "It found no state more than 0.05 eV lower."}}, "g0w0": {"method": "Our DFT code ran G₀W₀ from r²SCAN, without spin–orbit coupling, on the host's own cell, with a k-mesh of 4×4×4, and on the defect's closed shells, with the supercell's 60 sites and one k-point. A closed shell's quasiparticle gives the level with the atoms held, and our own code corrects that for the cell's size, taking its charge as a point. VASP's energy of the relaxation that follows is added where an electron leaves, and subtracted where one arrives. A level that takes several electrons at once is the mean of its steps. These levels weren't converged in the cell's size or checked against measurements, and a d or f level can depend strongly on the functional from which G₀W₀ starts.", "host's_gap_eV": 4.08, "levels": {"(+3/+2)": {"r²SCAN's_level_as_percent_of_HSE06's_gap": 25, "G₀W₀'s_level_above_its_valence_band_eV": 0.81, "as_percent_of_its_gap": 20, "steps": [{"from_charge": 2, "to_charge": 3, "G₀W₀'s_level_with_the_atoms_held_eV": 0.29, "r²SCAN's_relaxation_energy_eV": 0.62, "change_in_a_larger_supercell_eV": -0.1}]}, "(+1/0)": {"r²SCAN's_level_as_percent_of_HSE06's_gap": 95, "G₀W₀'s_level_above_its_valence_band_eV": 3.75, "as_percent_of_its_gap": 92, "steps": [{"from_charge": 0, "to_charge": 1, "G₀W₀'s_level_with_the_atoms_held_eV": 2.05, "r²SCAN's_relaxation_energy_eV": 1.68, "change_in_a_larger_supercell_eV": 0.02}]}}}}, "HSE06": {"method": {"name": "HSE06 supercell at one k-point, with the atoms relaxed from where r²SCAN left them after a search in PBEsol, and also from where the other hybrid did, and corrected for its size, with r²SCAN's changes of energy in a larger supercell of 130 atoms", "program": "Our DFT code, after the semilocal runs in VASP 6.6.1, with our own scripts for the search, the relaxations and the size correction", "known_error": "As it's run here, against 9 measured levels of interstitials (all in Si or Ge), this method was 0.13 eV off on average, or 12% of the gap (28% at worst), where guessing mid-gap is 26% off. Any that it didn't find in the gap (2) count as at its edge. That missed our pass mark, since it lacked over a fifth of the levels. It gave no value for 1 more. The tests of the method as it's run here weren't blind: the calculation, and our rules for which values count, were refined after results on those cases had been seen, though nothing was fitted to them."}, "values": {"host_band_gap_eV": 4.16, "stable_charges": [3, 2, 1, 0], "further_charges_may_be_stable": true, "transition_levels": [{"charges": "+3/+2", "above_valence_band_eV": 0.77, "below_conduction_band_eV": 3.39}, {"charges": "+2/+1", "above_valence_band_eV": 2.82, "below_conduction_band_eV": 1.34}, {"charges": "+1/0", "above_valence_band_eV": 3.72, "below_conduction_band_eV": 0.44}], "capture_of_a_carrier": {"charge_before": 1, "captures": "hole", "zero_phonon_line_eV": 2.82, "relaxation_energy_eV": 1.5, "mean_phonon_energy_meV": 62, "huang_rhys_factor": 24.1, "classical_barrier_to_nonradiative_capture_eV": 0.29, "emission_peak_if_radiative_eV": 1.31, "emission_width_at_300_K_eV": 0.79}}}, "DD-RSH-CAM": {"method": {"name": "DD-RSH-CAM supercell at one k-point, with the atoms relaxed from where r²SCAN left them after a search in PBEsol, and also from where the other hybrid did, and corrected for its size, with r²SCAN's changes of energy in a larger supercell of 130 atoms", "program": "Our DFT code, after the semilocal runs in VASP 6.6.1, with our own scripts for the search, the relaxations and the size correction", "known_error": "As it's run here, against 9 measured levels of interstitials (all in Si or Ge), this method was 0.23 eV off on average, or 20% of the gap (54% at worst), and mostly too high, where guessing mid-gap is 26% off. Any that it didn't find in the gap (2) count as at its edge. That missed our pass mark, since it lacked over a fifth of the levels. It gave no value for 1 more. The tests of the method as it's run here weren't blind: the calculation, and our rules for which values count, were refined after results on those cases had been seen, though nothing was fitted to them."}, "values": {"host_band_gap_eV": 5.19, "stable_charges": [4, 3, 2, 1, 0], "further_charges_may_be_stable": true, "transition_levels": [{"charges": "+4/+3", "above_valence_band_eV": 0.39, "below_conduction_band_eV": 4.8}, {"charges": "+3/+2", "above_valence_band_eV": 1.52, "below_conduction_band_eV": 3.67}, {"charges": "+2/+1", "above_valence_band_eV": 3.33, "below_conduction_band_eV": 1.87}, {"charges": "+1/0", "above_valence_band_eV": 3.99, "below_conduction_band_eV": 1.2}], "capture_of_a_carrier": {"charge_before": 1, "captures": "hole", "zero_phonon_line_eV": 3.33, "relaxation_energy_eV": 1.63, "mean_phonon_energy_meV": 64, "huang_rhys_factor": 25.3, "classical_barrier_to_nonradiative_capture_eV": 0.44, "emission_peak_if_radiative_eV": 1.69, "emission_width_at_300_K_eV": 0.83}}}}, "formation_energy_from_the_elements_in_mid_gap": {"about": "The guest comes from its element at 0 K, and any atom that it replaces returns to its own, so no compound limits their chemical potentials. The Fermi level is in the middle of HSE06's gap, and each method has its own lowest charge there. The elements have r²SCAN's structures and magnetic orders in each method, but for weak moments and moves worth under 0.05 eV, and any change that r²SCAN found in a larger supercell is added in each. Unless it's noted otherwise, the r²SCAN and rev-vdW-DF2 values are VASP's, shifted by our DFT code's difference from it on single points in r²SCAN. The HSE06 value comes from the same code and supercells as its levels, with no dispersion forces. The rev-vdW-DF2 value comes from single points in VASP on r²SCAN's structures and spins, at each charge within 0.5 eV of the lowest in r²SCAN. HSE06's and rev-vdW-DF2's formation energies haven't been checked against measurements. HSE06's value rests on elemental Ni, and a hybrid is poorly suited to a magnetic metal. The shift of VASP's values is 0.40 eV downwards.", "r²SCAN": {"program": "VASP, shifted towards our DFT code", "charge": 2, "energy_eV": 1.71}, "HSE06": {"program": "our DFT code", "charge": 2, "energy_eV": 1.24, "by_charge_with_fermi_level_at_valence_band_top_eV": {"+3": -3.69, "+2": -2.92, "+1": -0.11, "0": 3.61}}, "rev-vdW-DF2": {"program": "VASP, shifted towards our DFT code", "charge": 2, "energy_eV": 2.08}, "agreement": {"on_the_sign": "they agree", "spread_eV": 0.84, "spread_as_percent_of_the_mean_size": 50}}, "explaining_quantities": {"about": "These are for the first supercell, and the charges that came out stable, except those whose energy is only an estimate. Each functional relaxes from the last one's structure, and stops once it's predicted to gain under 8 meV more (16 in r²SCAN, after its first step), so distances may be a few hundredths of an Å off its own minimum, or still the last one's. One k-point can split bonds that should be equal, by as much as 6% for a soft centre in a narrow gap, and so a splitting of that size doesn't show a real distortion. A guest's move off its site may be false too. Orbitals are Kohn–Sham ones at the supercell's one k-point, which misses the band edges, and count from that functional's own valence-band top with no correction for the cell's charge, so they aren't transition levels. The nearest atoms needn't all be bonded.", "host_band_edges_on_r²SCAN's_structure_with_the_mean_potentials_aligned": {"r²SCAN": {"valence_band_top_eV": 0.0, "conduction_band_bottom_eV": 2.83}, "HSE06": {"valence_band_top_eV": -0.73, "conduction_band_bottom_eV": 3.23}}, "host_static_permittivity_in_r²SCAN_principal_values": [23.8, 46.5, 46.5], "r²SCAN": {"moments_and_shares": "within VASP's atomic spheres", "by_charge": {"+4": {"nearest_atoms_Å": {"O": [1.8, 1.8, 1.8, 1.81]}, "largest_move_of_a_host_atom_Å": 0.54, "the_cell's_moment_μB": 2, "moment_on_the_guest_μB": 0.67, "highest_filled_orbital": {"eV": -0.14, "percent_on_the_guest": 3}, "lowest_empty_orbital": {"eV": 0.25, "percent_on_the_guest": 37}}, "+3": {"nearest_atoms_Å": {"O": [1.8, 1.8, 1.86, 1.86]}, "largest_move_of_a_host_atom_Å": 0.55, "the_cell's_moment_μB": 1, "moment_on_the_guest_μB": 0.59, "highest_filled_orbital": {"eV": 0.04, "percent_on_the_guest": 28}, "lowest_empty_orbital": {"eV": 0.6, "percent_on_the_guest": 59}}, "+2": {"nearest_atoms_Å": {"O": [1.87, 1.88, 1.88, 1.88]}, "largest_move_of_a_host_atom_Å": 0.49, "the_cell's_moment_μB": 0, "highest_filled_orbital": {"eV": 0.56, "percent_on_the_guest": 65}, "lowest_empty_orbital": {"eV": 2.73, "percent_on_the_guest": 0}}, "+1": {"nearest_atoms_Å": {"O": [1.96, 1.97, 2.02, 2.04]}, "largest_move_of_a_host_atom_Å": 0.46, "the_cell's_moment_μB": 1, "moment_on_the_guest_μB": 0.83, "highest_filled_orbital": {"eV": 1.65, "percent_on_the_guest": 61}, "lowest_empty_orbital": {"eV": 2.81, "percent_on_the_guest": 2}}, "0": {"nearest_atoms_Å": {"O": [1.78, 1.98, 2.02], "Ti": [2.38]}, "largest_move_of_a_host_atom_Å": 0.44, "the_cell's_moment_μB": 0, "highest_filled_orbital": {"eV": 1.7, "percent_on_the_guest": 65}, "lowest_empty_orbital": {"eV": 2.83, "percent_on_the_guest": 2}}}}, "HSE06": {"moments_and_shares": "Hirshfeld's and Voronoi's, in our DFT code", "by_charge": {"+3": {"nearest_atoms_Å": {"O": [1.77, 1.78, 1.85, 1.85]}, "largest_move_of_a_host_atom_Å": 0.6, "the_cell's_moment_μB": 1, "moment_on_the_guest_μB": 0.75, "highest_filled_orbital": {"eV": -0.09, "percent_on_the_guest": 2}, "lowest_empty_orbital": {"eV": 2.25, "percent_on_the_guest": 63}}, "+2": {"nearest_atoms_Å": {"O": [1.86, 1.87, 1.87, 1.87]}, "largest_move_of_a_host_atom_Å": 0.54, "the_cell's_moment_μB": 0, "highest_filled_orbital": {"eV": 0.21, "percent_on_the_guest": 33}, "lowest_empty_orbital": {"eV": 4.19, "percent_on_the_guest": 0}}, "+1": {"nearest_atoms_Å": {"O": [2.0, 2.0, 2.03, 2.03], "Ba": [2.47, 2.47]}, "largest_move_of_a_host_atom_Å": 0.47, "the_cell's_moment_μB": 1, "moment_on_the_guest_μB": 0.88, "highest_filled_orbital": {"eV": 1.35, "percent_on_the_guest": 44}, "lowest_empty_orbital": {"eV": 4.25, "percent_on_the_guest": 1}}, "0": {"nearest_atoms_Å": {"O": [2.01, 2.01, 2.02, 2.02], "Ba": [2.47, 2.47]}, "largest_move_of_a_host_atom_Å": 0.49, "the_cell's_moment_μB": 0, "moment_on_the_guest_μB": -0.86, "highest_filled_orbital": {"eV": 2.78, "percent_on_the_guest": 4}, "lowest_empty_orbital": {"eV": 4.31, "percent_on_the_guest": 1}}}}, "DD-RSH-CAM": {"moments_and_shares": "Hirshfeld's and Voronoi's, in our DFT code", "by_charge": {"+4": {"nearest_atoms_Å": {"O": [1.78, 1.78, 1.81, 1.89]}, "largest_move_of_a_host_atom_Å": 0.63, "the_cell's_moment_μB": 2, "moment_on_the_guest_μB": 1.27, "highest_filled_orbital": {"eV": -0.07, "percent_on_the_guest": 0}, "lowest_empty_orbital": {"eV": 2.42, "percent_on_the_guest": 4}}, "+3": {"nearest_atoms_Å": {"O": [1.79, 1.79, 1.83, 1.84]}, "largest_move_of_a_host_atom_Å": 0.62, "the_cell's_moment_μB": 1, "moment_on_the_guest_μB": 1.17, "highest_filled_orbital": {"eV": -0.09, "percent_on_the_guest": 0}, "lowest_empty_orbital": {"eV": 3.77, "percent_on_the_guest": 38}}, "+2": {"nearest_atoms_Å": {"O": [1.86, 1.86, 1.86, 1.87]}, "largest_move_of_a_host_atom_Å": 0.55, "the_cell's_moment_μB": 0, "highest_filled_orbital": {"eV": -0.07, "percent_on_the_guest": 3}, "lowest_empty_orbital": {"eV": 5.2, "percent_on_the_guest": 0}}, "+1": {"nearest_atoms_Å": {"O": [2.01, 2.01, 2.01, 2.02], "Ba": [2.46, 2.49]}, "largest_move_of_a_host_atom_Å": 0.47, "the_cell's_moment_μB": 1, "moment_on_the_guest_μB": 0.95, "highest_filled_orbital": {"eV": 1.19, "percent_on_the_guest": 76}, "lowest_empty_orbital": {"eV": 5.28, "percent_on_the_guest": 1}}, "0": {"nearest_atoms_Å": {"O": [2.01, 2.02, 2.02, 2.03], "Ba": [2.47, 2.48]}, "largest_move_of_a_host_atom_Å": 0.5, "the_cell's_moment_μB": 0, "moment_on_the_guest_μB": -0.94, "highest_filled_orbital": {"eV": 2.13, "percent_on_the_guest": 4}, "lowest_empty_orbital": {"eV": 5.34, "percent_on_the_guest": 0}}}}}, "structure": {"host": {"relaxed_in": "r²SCAN", "relaxed_by": "our DFT code", "cell": {"a": 5.68, "c": 6.994}, "sites": [["Ba", "3a", 0, 0, 0], ["Ti", "3a", 0, 0, 0.4865], ["O", "9b", 0.1634, 0.8366, 0.3496]], "starting_structure": "a measured one from the Crystallography Open Database"}, "defect_in_r²SCAN": {"supercell_vectors_Å": [[-5.68, 6.558, -4.663], [2.84, 8.198, 4.663], [5.68, 6.558, -4.663]], "the_16_nearest_atoms_from_the_guest_by_charge_Å": {"+4": [["O", -0.02, -1.47, 1.04], ["O", 1.26, 0.74, 1.06], ["O", -0.02, 1.48, -1.02], ["O", -1.29, -0.72, -1.04], ["Ba", -1.8, 1.05, 1.4], ["Ba", 1.78, -1.02, -1.48], ["Ti", 1.55, -0.89, 2.37], ["Ti", -1.43, -2.61, -0.09], ["Ti", 1.55, 2.56, -0.08], ["Ti", -1.42, 0.83, -2.52], ["O", 2.78, -1.6, 1.16], ["O", 0.0, 0.01, -3.42], ["O", 2.78, 1.65, -1.14], ["O", -0.02, -3.23, -1.15], ["O", -0.04, 0.03, 3.47], ["O", -2.89, -1.58, 1.19]], "+3": [["O", 1.25, 0.75, 1.05], ["O", -1.29, -0.72, -1.03], ["O", -0.01, -1.51, 1.08], ["O", -0.03, 1.53, -1.06], ["Ba", -1.81, 1.05, 1.42], ["Ba", 1.79, -1.02, -1.47], ["Ti", -1.37, -2.61, -0.08], ["Ti", 1.54, -0.92, 2.35], ["Ti", 1.54, 2.52, -0.1], ["Ti", -1.38, 0.84, -2.5], ["O", -0.01, 0.0, -3.42], ["O", 2.8, -1.61, 1.16], ["O", 2.8, 1.66, -1.15], ["O", -0.02, -3.26, -1.17], ["O", -0.05, 0.04, 3.5], ["O", -0.06, 3.32, 1.22]], "+2": [["O", -0.02, -1.53, 1.08], ["O", 1.31, 0.76, 1.11], ["O", -1.34, -0.74, -1.08], ["O", -0.02, 1.55, -1.07], ["Ba", -1.79, 1.02, 1.36], ["Ba", 1.75, -1.03, -1.47], ["Ti", 1.5, -0.88, 2.29], ["Ti", 1.5, 2.47, -0.12], ["Ti", -1.38, -2.58, -0.1], ["Ti", -1.38, 0.77, -2.47], ["O", 2.8, -1.63, 1.16], ["O", -0.01, 0.0, -3.44], ["O", 2.8, 1.66, -1.16], ["O", -0.02, -3.27, -1.18], ["O", -0.07, 0.02, 3.5], ["O", -0.08, 3.32, 1.21]], "+1": [["O", 1.36, 0.86, 1.13], ["O", -0.09, -1.64, 1.1], ["O", -0.09, 1.64, -1.18], ["O", -1.47, -0.76, -1.18], ["Ba", 1.64, -0.99, -1.56], ["Ba", -1.87, 1.03, 1.24], ["Ti", 1.36, -0.83, 2.13], ["Ti", 1.36, 2.46, -0.22], ["Ti", -1.47, -2.51, -0.2], ["Ti", -1.47, 0.78, -2.53], ["O", 2.71, -1.59, 1.09], ["O", -0.14, 0.05, 3.4], ["O", 2.71, 1.67, -1.24], ["O", -0.1, -3.24, -1.25], ["O", -0.15, 3.33, 1.13], ["O", -0.09, 0.03, -3.53]], "0": [["O", 1.27, 0.77, 0.98], ["O", -0.52, -1.8, 0.66], ["O", -0.52, 1.25, -1.5], ["Ti", 1.02, -1.06, 1.87], ["Ti", 1.0, 2.15, -0.46], ["Ba", -2.24, 0.67, 0.81], ["Ba", 1.12, -1.22, -1.88], ["O", -2.0, -1.12, -1.63], ["O", 2.34, -1.87, 0.78], ["O", -0.5, -0.21, 3.06], ["O", 2.33, 1.4, -1.57], ["O", -0.51, 3.05, 0.78], ["Ti", -1.88, -2.66, -0.58], ["Ti", -1.87, 0.54, -2.88], ["O", -0.5, -3.5, -1.6], ["Ba", 0.93, 2.26, 3.08]]}}}, "notes": {"on all the methods": ["Charges from +4 to 0 were calculated, in a supercell of 60 atoms whose images lie 9.8 Å apart. There, at one mean-value k-point, away from Γ, VASP relaxed 112 defect structures with PBEsol, and then, with r²SCAN, the best at each charge that the defect held. A relaxation stops, often at its first step in the second functional, once it is predicted to gain under 4 meV more in the first or 8 meV in the second (16 after its first step), and that gain is counted. One that runs out of steps may have up to 50 meV left. The size correction (after Kumagai and Oba) uses a static permittivity of 24 to 47 by axis. Of the structures in PBEsol, 60 began from random places, at charges of +4, +3, +2, +1 and 0, and nine of these came to no usable end. Where PBEsol left other forms near the best there, the lowest few were relaxed in r²SCAN too. Last, three in PBEsol began from the best structure of a nearby charge. That stage, with its finds carried to nearby charges, lowered the first supercell's own state by 0.05 eV at +4, 0.09 eV at +3, 0.15 eV at +2, 0.10 eV at +1 and 0.23 eV at 0.", "Only its likeliest places and some random ones were calculated, so a lower one may have been missed.", "A guest that takes a host atom's site, and leaves that atom between the others, can count as this defect too, but the search often misses such forms. The values aren't compared with those of the two as separate defects, which may cost less.", "Only the nearest neighbours are listed, so longer bonds may be left out.", "Every value leaves out spin–orbit coupling, which in r²SCAN hardly changes the host's gap.", "The host was relaxed with its symmetry kept. On a coarser k-mesh that both codes took, VASP's gap with the supercell's PAW files differs from our DFT code's in HSE06 by −0.079 eV (−2.0%), and in DD-RSH-CAM by −0.089 eV (−1.8%). The conduction-band bottom is set by our DFT code's gap, so depths below it from VASP's cells would change by as much against VASP's own.", "DD-RSH-CAM's share of exact exchange comes from the electronic permittivity in r²SCAN, and wasn't made self-consistent. Fitted to the screening in the random-phase approximation on r²SCAN's bands, its inverse range is 1.46 Å⁻¹.", "The search can still miss a lower structure. In 91 settled defects of a random sample, twelve further random starting structures at each charge that they held lowered the least energy at some Fermi level by over 0.1 eV in 11, in r²SCAN's first supercell. The median of those falls was 0.4 eV (17% of the gap), and the largest 1.9 eV. Counting unstable charges too, 27 of 424 states fell by over 0.1 eV. This record's values include no such further random structures.", "At a charge of +4, +3, +2, +1 and 0, the stage with random starts replaced the search's earlier state, for a gain of under 0.5 eV. That earlier state didn't go on to any larger supercell or hybrid, where it could be the lower. ", "To scale any error here, 0.1 eV is 2.5% of this crystal's gap in HSE06. The tests and other runs of ours that the methods' notes cite mostly used earlier builds of the programs."], "on r²SCAN": ["Aligned by the mean electrostatic potential, HSE06's valence-band top lies 0.73 eV below r²SCAN's, and its conduction-band bottom 0.41 eV above r²SCAN's, whose gap is 2.83 eV with the supercell's settings. Unless it is said below, a deep level stays put while those edges move, so its depth changes by that edge's shift.", "With r²SCAN, VASP also relaxed the states that are stable or nearly so in a larger supercell, of 130 atoms whose images lie 12.7 Å apart, and corrected them likewise. That changed their energies by +0.33 eV at +4, +0.22 eV at +3, +0.13 eV at +2, +0.01 eV at +1 and +0.02 eV at 0. The results include those changes, while the structures and the relaxation that follows a capture are the first cell's. Any other charge takes the change of the nearest one that was repeated. Counting from the valence-band top, the first cell alone gave (+4/+3) at 0.64 eV; (+3/+2) at 1.10 eV; (+2/+1) at 2.96 eV; (+1/0) at 3.74 eV. A still larger cell might move (+4/+3), (+2/+1) and the formation energy by up to as much again, either way.", "At a charge of +2, it has 4 O at 1.88 Å. At a charge of +1, with one unpaired electron and 73% of the atoms' spin on one Ni, it has 4 O at 1.96 to 2.04 Å. At a charge of +3, with one unpaired electron and 54% of the atoms' spin on one Ni, it has 4 O at 1.80 to 1.86 Å. At a charge of +4, with two unpaired electrons and 32% of the atoms' spin on one Ni, it has 4 O at 1.80 Å. At a charge of 0, it has 3 O at 1.78 to 2.02 Å.", "At a charge of +1 the defect can capture a hole from the valence-band top, which frees 2.84 eV. The atoms then move, by 2.1 amu^½ Å in mass-weighted distance, and give 1.29 eV to phonons, so the emission peaks at 1.55 eV. Of that relaxation, 0.44 eV is the correction for the cell's size, mostly for the ions' polarisation beyond it. The motion and its forces are only those within the cell. By the forces that set off that motion, the phonons' mean energy is 60 meV, and so the Huang–Rhys factor is 22. That makes the band 0.65 eV wide at half its height in the cold, and 0.72 eV at 300 K. The two states' parabolas cross 0.47 eV up, which is the classical barrier to capture without light. Any error in HSE06's gap passes into these energies. Stiff modes rule the phonons' mean energy, so the Huang–Rhys factor is a lower bound. This isn't the light of a transition within Ni's own d or f shells, which wasn't calculated. The hole is taken from its band's edge, though by this method it first traps itself in this crystal, by 0.28 eV, which would lower the zero-phonon line by as much. In our tests of an earlier version of this method in GaN, emission peaks were 0.15 to 0.9 eV too low, or 4 to 26% of its gap.", "Where Ni has a partly filled d or f shell, its levels are less sure, since r²SCAN misplaces such a shell. No run was made at a negative charge, since the search stops where PBEsol shows no level of the defect's own for more electrons, so such a state isn't ruled out.", "With the Fermi level less than 1.12 eV above the valence-band top its energy is below zero, so it would form until it had pushed the Fermi level back.", "The level (+4/+3) lies inside r²SCAN's own valence band, and would leave the gap if it moved with that edge to HSE06's. The level (+1/0) lies inside r²SCAN's own conduction band, and would leave the gap if it moved with that edge to HSE06's. In such a compound of Ti, HSE06's gap may be too wide as well as too narrow, and the levels' depths err with it. The edges' error also passes into the formation energies of charged states, and of those with a shallow or localised carrier.", "The chemical potentials rest on energies at 0 K in r²SCAN, by our DFT code, of the elements, the host and any competing phases, each relaxed within its symmetry and searched for lower magnetic states in small cells. Those phases were picked from lists of known and predicted crystals by earlier calculations and learned potentials' estimates, so one may have been missed. Unmeasured cells that seem to be only the host with a little of the guest weren't counted.", "No charge more positive than +4 was calculated, though it may reach one, so a level may be missing, and the formation energy too high."], "on HSE06": ["Our DFT code then relaxed the perfect cell and six of the defect's structures in HSE06, on the same lattice. The perfect cell's atoms moved by up to 0.04 Å, which gained 0.24 eV, and the defect's structures were given the same moves beforehand. The valence-band top and the gap of 4.16 eV are HSE06's by our DFT code for the crystal's own cell, whose atoms were relaxed likewise, but on a k-mesh and with its symmetry kept. That widened the gap by 0.20 eV.", "At each structure's end our DFT code searched for a lower electronic state, with the net spin free. The atoms were held in that search, so it can miss a state that is lower only once they have moved. For the states that count it found none more than 0.03 eV lower.", "At a charge of 0 the defect was also relaxed from the structure and spin that it has in DD-RSH-CAM, which gave the state that counts, whose gain on relaxing is from there.", "With r²SCAN, VASP also relaxed the states that are stable or nearly so in a larger supercell, of 130 atoms whose images lie 12.7 Å apart, and corrected them likewise. That changed their energies by +0.33 eV at +4, +0.22 eV at +3, +0.13 eV at +2, +0.01 eV at +1 and +0.02 eV at 0. HSE06 wasn't run in that cell, and its energies at those charges are given the same changes. A still larger cell might move a level by up to as much again, either way. Any other charge takes the change of the nearest one that was repeated.", "As the Fermi level rises through the gap, the defect's charge goes from +3 to +2, then +1, then 0. (+3/+2) lies 0.77 eV above the valence-band top and 3.39 eV below the conduction-band bottom. (+2/+1) lies 2.82 eV above the valence-band top and 1.34 eV below the conduction-band bottom. (+1/0) lies 3.72 eV above the valence-band top and 0.44 eV below the conduction-band bottom. No negative state was found to be stable in the gap.", "Counting from the valence-band top, the study from r²SCAN's energies, in HSE06's gap of 3.96 eV on r²SCAN's structure, has (+4/+3) at 0.53 eV; (+3/+2) at 1.01 eV; (+2/+1) at 2.84 eV; (+1/0) at 3.76 eV.", "At a charge of +2, it has 4 O at 1.87 Å. At a charge of +3, with one unpaired electron and 66% of the atoms' spin on one Ni, it has 4 O at 1.77 to 1.85 Å. At a charge of +1, with one unpaired electron and 80% of the atoms' spin on one Ni, it has 4 O at 2.00 to 2.03 Å. At a charge of 0, it has 4 O at 2.02 Å.", "The defect's own relaxation in HSE06 gained 0.19 eV at +4, 0.12 eV at +3, 0.07 eV at +2, 0.05 eV at +1 and 0.02 eV at 0.", "At a charge of +1 the defect can capture a hole from the valence-band top, which frees 2.82 eV. The atoms then move, by 2.1 amu^½ Å in mass-weighted distance, and give 1.50 eV to phonons, so the emission peaks at 1.31 eV. Of that relaxation, 0.50 eV is the correction for the cell's size, mostly for the ions' polarisation beyond it. The motion and its forces are only those within the cell. By the forces that set off that motion, the phonons' mean energy is 62 meV, and so the Huang–Rhys factor is 24. That makes the band 0.72 eV wide at half its height in the cold, and 0.79 eV at 300 K. The two states' parabolas cross 0.29 eV up, which is the classical barrier to capture without light. Any error in HSE06's gap passes into these energies. Stiff modes rule the phonons' mean energy, so the Huang–Rhys factor is a lower bound. This isn't the light of a transition within Ni's own d or f shells, which wasn't calculated. This hybrid's light, as it's calculated here, wasn't checked against measurement.", "Where Ni has a partly filled d or f shell, its levels are less sure, since its starting structures and spins come from semilocal functionals, and a hybrid too can misplace such a shell. No run was made at a negative charge, since the search stops where PBEsol shows no level of the defect's own for more electrons, so such a state isn't ruled out.", "In such a compound of Ti, HSE06's gap may be too wide as well as too narrow, and the levels' depths err with it."], "on DD-RSH-CAM": ["Our DFT code then relaxed the perfect cell and six of the defect's structures in DD-RSH-CAM, on the same lattice. The perfect cell's atoms moved by up to 0.04 Å, which gained 0.33 eV, and the defect's structures were given the same moves beforehand. The valence-band top and the gap of 5.19 eV are DD-RSH-CAM's by our DFT code for the crystal's own cell, whose atoms were relaxed likewise, but on a k-mesh and with its symmetry kept. That widened the gap by 0.26 eV. DD-RSH-CAM's share of exact exchange falls from 100% at short range to 19% at long range, which is the inverse of the crystal's electronic permittivity, and is half way between at 0.3 Å. Where a band edge is made of d levels whose shell isn't full, DD-RSH-CAM's gap can be far too wide: by 1 to 3 eV in the monoxides from MnO to NiO (Liu et al., 2020, J. Phys.: Condens. Matter 32, 015502). In our tests it is 0.7 eV too wide in TiO₂, whose shell is empty, and in LiCoO₂, whose cobalt has no moment, it is 6.5 eV where HSE06 gives 4.2.", "At each structure's end our DFT code searched for a lower electronic state, with the net spin free. The atoms were held in that search, so it can miss a state that is lower only once they have moved. At a charge of +2 it found a state 0.08 eV lower, with a net moment of 0.0 μB, which isn't counted, since its own run didn't stay in it. At a charge of 0 the state that counts is that search's, with opposed moments and no net spin, and lies 1.86 eV below the state with no net spin from which the search began, which is part of its gain on relaxing.", "At a charge of 0 the defect was also relaxed from the structure and spin that it has in HSE06, which gave no clearly lower state that it holds tightly.", "With r²SCAN, VASP also relaxed the states that are stable or nearly so in a larger supercell, of 130 atoms whose images lie 12.7 Å apart, and corrected them likewise. That changed their energies by +0.33 eV at +4, +0.22 eV at +3, +0.13 eV at +2, +0.01 eV at +1 and +0.02 eV at 0. DD-RSH-CAM wasn't run in that cell, and its energies at those charges are given the same changes. A still larger cell might move a level by up to as much again, either way. Any other charge takes the change of the nearest one that was repeated.", "As the Fermi level rises through the gap, the defect's charge goes from +4 to +3, then +2, then +1, then 0. (+4/+3) lies 0.39 eV above the valence-band top and 4.80 eV below the conduction-band bottom. (+3/+2) lies 1.52 eV above the valence-band top and 3.67 eV below the conduction-band bottom. (+2/+1) lies 3.33 eV above the valence-band top and 1.87 eV below the conduction-band bottom. (+1/0) lies 3.99 eV above the valence-band top and 1.20 eV below the conduction-band bottom. No negative state was found to be stable in the gap.", "Counting from the valence-band top, the study from r²SCAN's energies, in HSE06's gap of 4.0 eV, has (+4/+3) at 0.53 eV; (+3/+2) at 1.01 eV; (+2/+1) at 2.84 eV; (+1/0) at 3.76 eV. That puts (+4/+3) 3.43 eV, (+3/+2) 2.95 eV, (+2/+1) 1.12 eV and (+1/0) 0.20 eV below HSE06's conduction-band bottom.", "At a charge of +2, it has 4 O at 1.86 Å. At a charge of +3, with one unpaired electron and 85% of the atoms' spin on one Ni, it has 4 O at 1.79 to 1.84 Å. At a charge of +1, with one unpaired electron and 83% of the atoms' spin on one Ni, it has 4 O at 2.01 Å. At a charge of +4, with two unpaired electrons and 79% of the atoms' spin on one Ni and one O, it has 4 O at 1.78 to 1.89 Å. At a charge of 0, it has 4 O at 2.02 Å.", "The defect's own relaxation in DD-RSH-CAM gained 0.48 eV at +4, 0.19 eV at +3, 0.14 eV at +2, 0.11 eV at +1 and 2.57 eV at 0.", "At a charge of +1 the defect can capture a hole from the valence-band top, which frees 3.33 eV. The atoms then move, by 2.4 amu^½ Å in mass-weighted distance, and give 1.63 eV to phonons, so the emission peaks at 1.69 eV. Of that relaxation, 0.47 eV is the correction for the cell's size, mostly for the ions' polarisation beyond it. The motion and its forces are only those within the cell. By the forces that set off that motion, the phonons' mean energy is 64 meV, and so the Huang–Rhys factor is 25. That makes the band 0.76 eV wide at half its height in the cold, and 0.83 eV at 300 K. The two states' parabolas cross 0.44 eV up, which is the classical barrier to capture without light. Any error in DD-RSH-CAM's gap passes into these energies. Stiff modes rule the phonons' mean energy, so the Huang–Rhys factor is a lower bound. This isn't the light of a transition within Ni's own d or f shells, which wasn't calculated. This hybrid's light, as it's calculated here, wasn't checked against measurement.", "Where Ni has a partly filled d or f shell, its levels are less sure, since its starting structures and spins come from semilocal functionals, and a hybrid too can misplace such a shell. No run was made at a negative charge, since the search stops where PBEsol shows no level of the defect's own for more electrons, so such a state isn't ruled out.", "The search can miss holes that are trapped on separate anions, and the hybrid was given a further start for them only where its notes say so, on one choice of atoms. So a state with several holes may lie lower than any here, by some tenths of an eV or more, which would move or add levels on the valence band's side."]}, "run_times": ["HSE06 single point, with a search for lower states, in our DFT code, 2 runs (60 to 61 atoms): 175 to 482 s each on 8 vCPUs (AMD EPYC, Intel Xeon).", "HSE06 relaxation, with a search for lower states, in our DFT code, 8 runs (60 to 61 atoms): 485 to 1,805 s each on 8 vCPUs (AMD EPYC, Intel Xeon).", "HSE06 band edges of the host in our DFT code (5 atoms): 7 s on 16 vCPUs (AMD EPYC).", "HSE06 relaxation of the host's own cell in our DFT code (5 atoms): 13 s on 8 vCPUs (AMD EPYC).", "HSE06 band edges of the host in our DFT code (5 atoms): 16 s on 8 vCPUs (Intel Xeon).", "DD-RSH-CAM single point, with a search for lower states, in our DFT code, 2 runs (60 to 61 atoms): 430 to 670 s each on 8 vCPUs (Intel Xeon).", "DD-RSH-CAM relaxation, with a search for lower states, in our DFT code, 8 runs (60 to 61 atoms): 395 to 10,799 s each on 8 vCPUs (AMD EPYC, Intel Xeon).", "DD-RSH-CAM band edges of the host in our DFT code (5 atoms): 13 s on 16 vCPUs (AMD EPYC).", "DD-RSH-CAM relaxation of the host's own cell in our DFT code (5 atoms): 23 s on 8 vCPUs (AMD EPYC).", "DD-RSH-CAM band edges of the host in our DFT code (5 atoms): 83 s on 8 vCPUs (Intel Xeon).", "HSE06 single point of a reference in our DFT code (1 atoms): 104 s on 8 vCPUs (AMD EPYC).", "r²SCAN single point, with a search for lower states, in our DFT code, 6 runs (60 to 61 atoms): 39 to 187 s each on 8 vCPUs (AMD EPYC, Intel Xeon).", "r²SCAN single point of a reference in our DFT code (1 atoms): 5 s on 8 vCPUs (AMD EPYC).", "G₀W₀ of the host in our DFT code (5 atoms): 6 s on 16 vCPUs (AMD EPYC).", "G₀W₀ of a doped supercell in our DFT code, 2 runs (61 atoms): 50 to 52 s each on 16 vCPUs (AMD EPYC)."]}